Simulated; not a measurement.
{"formula": "La5RhAu2N", "space_group": "Cmc2_1", "property": "Mössbauer parameters", "of": {"nucleus": "197Au"}, "method": {"name": "r²SCAN", "program": "dft", "known_error": "Those of linear gold(I) were 11 to 38% too small, and those of square-planar gold(III) up to 1.9 mm/s off, most of all where the measured one is near zero."}, "notes": ["Spin–orbit coupling is left out, which can move the gradients at and beside Au. In our tests it moved some heavy elements' by next to nothing, and Bi's in Bi₂Se₃ by over half.", "Where the asymmetry is near 1, the signs and Vzz's axis say little.", "The line was fitted to shifts from −1.47 to +2.45 mm/s, so one outside that range may be further off."], "values": {"sites": {"Au1": {"isomer_shift_mm_per_s": null, "quadrupole_splitting_mm_per_s": 2.17, "Vzz_1e21_V_per_m2": 18.5, "asymmetry": 0.82, "Vzz_axis": "along a"}, "Au2": {"isomer_shift_mm_per_s": null, "quadrupole_splitting_mm_per_s": -3.06, "Vzz_1e21_V_per_m2": -28.7, "asymmetry": 0.17, "Vzz_axis": "at 59° to its shortest bond (to La)"}}}, "structure": {"cell": {"a": 4.139, "b": 18.082, "c": 13.413}, "sites": [["La", "4a", 0, 0.0036, 0], ["La", "4a", 0, 0.1442, 0.2297], ["La", "4a", 0, 0.183, 0.6074], ["La", "4a", 0, 0.2178, 0.9014], ["La", "4a", 0, 0.4588, 0.237], ["Rh", "4a", 0, 0.2936, 0.2555], ["Au", "4a", 0, 0.3674, 0.548], ["Au", "4a", 0, 0.3917, 0.9063], ["N", "4a", 0, 0.0507, 0.6522]], "relaxed_in": "r²SCAN", "starting_structure": "a calculated one from the Alexandria database"}, "ground_state": {"method": "r²SCAN", "program": "dft", "energy_above_hull_meV_per_atom": 25, "magnetic_order": "none"}, "notes_on_the_results": {"notes": ["The parameters are for atoms at rest. Velocities are for the γ ray of 77.3 keV. The splitting has the sign of eQVzz, for the ground level's tabulated quadrupole moment Q of +547 mb (Stone, IAEA, INDC(NDS)-0833, 2021). A site's number counts its element's sites in the structure's order.", "At Au1 the isomer shift comes out as +7.44 mm/s.", "At Au2 the isomer shift comes out as +7.21 mm/s.", "By Löwdin's projections in the DFT code, Au1's d orbitals hold 9.59 electrons, and dxy + dx²−y² − (dxz + dyz)/2 − dz² is +0.01, with z along the axis of Vzz; Au2's d orbitals hold 9.59 electrons, and dxy + dx²−y² − (dxz + dyz)/2 − dz² is −0.01, with z along the axis of Vzz. These counts move charge from anions to cations, so they compare only between sites with like neighbours, and to about 0.03 electron. A positive imbalance makes Vzz more positive, but uneven p orbitals, which aren't counted, often outweigh it.", "The isomer shift is against a source in Pt, from the density at the nucleus by a straight line that is fitted to the measured shifts of 12 sites. It misses those by nearly a fifth of their range, so the shift isn't given as a value."]}, "run_times": {"this_property": ["r²SCAN single point with electric field gradients (18 atoms, 432 k-points): 3.1 min on 16 vCPUs (Intel Xeon).", "r²SCAN single point with electric field gradients on a coarser k-mesh as a check (18 atoms, 180 k-points): 2.1 min on 4 vCPUs (Intel Xeon).", "r²SCAN single point (18 atoms, 180 k-points): 49 s on 16 vCPUs (AMD EPYC).", "Together these used 71 vCPU-minutes."]}}